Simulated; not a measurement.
{"formula": "Fe3AsN", "space_group": "I4/mcm", "property": "electric field gradients and quadrupole couplings", "method": {"name": "r²SCAN", "program": "dft", "known_error": "In our tests on 74 crystals, none a known magnet or with a U, 83 quadrupole couplings lay typically 10% from the measured ones, but small ones can be far off, and in four salts with nearly degenerate d orbitals Fe's Mössbauer splittings were mostly 1.6 to 3 times too large."}, "notes": ["The gradients are for atoms at rest. Vzz is the tensor's principal value of largest size. A coupling is the size of eQVzz/h, for the isotope's tabulated quadrupole moment Q (Stone, IAEA, INDC(NDS)-0833, 2021). A site's number counts its element's sites in the structure's order.", "The remaining notes are on the crystal's structure and ground state.", "r²SCAN can give a metal moments that are too large, or that the real one lacks, and can choose the wrong order."], "caution": "Some of these results are doubtful; see the notes after them.", "structure": {"cell": {"a": 5.417, "c": 8.115}, "sites": [["Fe", "4a", 0, 0, 0.25], ["Fe", "8h", 0.1771, 0.6771, 0], ["As", "4b", 0, 0.5, 0.25], ["N", "4c", 0, 0, 0]], "relaxed_in": "r²SCAN", "starting_structure": "a calculated one from the Alexandria database"}, "values": {"sites": {"Fe1": {"Vzz_1e21_V_per_m2": 1.49, "asymmetry": 0.0}, "Fe2": {"Vzz_1e21_V_per_m2": -3.91, "asymmetry": 0.12}, "As": {"Vzz_1e21_V_per_m2": -8.08, "asymmetry": 0.0, "Vzz_axis": "along c", "isotope": "75As", "quadrupole_coupling_size_MHz": 60.7, "highest_NQR_line_MHz": 30.4}, "N": {"Vzz_1e21_V_per_m2": 1.37, "asymmetry": 0.0, "isotope": "14N", "quadrupole_coupling_size_MHz": 0.678, "highest_NQR_line_MHz": 0.509}}}, "ground_state": {"method": "r²SCAN", "program": "dft", "energy_above_hull_meV_per_atom": 107, "magnetic_order": "antiferromagnetic"}, "notes_on_the_results": {"notes": ["By Löwdin's projections, As's p orbital along the axis of Vzz holds 1.39 electrons, and the two across it 1.33 each on average. These counts move charge from anions to cations, so they compare only between sites with like neighbours, and to about 0.03 electron. In our tests an imbalance of under 0.2 electron followed the gradient poorly.", "At Fe1, Fe2 and N, a coarser mesh of k-points may change the gradient by up to a quarter, or by 0.04 × 10²¹ V/m² where it is small.", "The gradients are those of the magnetic state, whose order, uneven filling of the orbitals or slight distortion can give a site a gradient or an asymmetry that the structure's symmetry forbids. Where it makes a site's atoms differ, the largest is given. Vzz runs from +0.55 to +1.37 at N. An NQR line leaves out the hyperfine field of that order, which would split it.", "The remaining notes are on the crystal's structure and ground state.", "In its magnetic order, a distortion shifts atoms by up to 0.03 Å, which is averaged out in the structure that is given."]}, "run_times": {"this_property": ["r²SCAN single point with electric field gradients, 2 runs (20 atoms, spin-polarised): 35 s (392 k-points) and 62 s (810 k-points) on 16 vCPUs (AMD EPYC).", "r²SCAN single point (20 atoms, 392 k-points, spin-polarised): 41 s on 16 vCPUs (AMD EPYC).", "Together these used 37 vCPU-minutes."]}}